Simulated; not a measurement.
{"formula": "Li2Te", "space_group": "Fm-3m", "property": "band gap under pressure", "method": {"name": "r²SCAN, from cells of slightly less and more volume with the shape and atoms relaxed, at 0 K", "program": "dft", "known_error": "In our tests of r²SCAN on nine mostly stiff crystals without moments, the gap's dE/d ln V was on average 1.0 eV from the measured one and its dE/dP 7 meV per GPa, though a soft crystal's error per GPa can be many times that."}, "notes": ["The slopes leave out spin–orbit coupling, which can change them.", "The remaining notes are on the crystal's structure and ground state.", "The gap in r²SCAN is typically 20 to 30% too narrow, by our tests.", "With spin–orbit coupling a gap in r²SCAN is usually too narrow, so it needn't be nearer the real one than the gap without."], "caution": "The crystal's structure or ground state is in some doubt; see the notes after the results.", "values": {"gap_slope_with_pressure_meV_per_GPa": -42.9, "gap_slope_with_log_volume_eV": 1.15, "least_direct_gap_slope_with_log_volume_eV": -4.18, "hydrostatic_bulk_modulus_GPa": 26.8}, "structure": {"cell": {"a": 6.512}, "sites": [["Li", "8c", 0.25, 0.25, 0.25], ["Te", "4a", 0, 0, 0]], "relaxed_in": "r²SCAN", "starting_structure": "a measured one from the Crystallography Open Database"}, "ground_state": {"method": "r²SCAN", "program": "dft", "energy_above_hull_meV_per_atom": 0, "band_gap_eV": 2.94, "band_gap_with_spin_orbit_eV": 2.68, "magnetic_order": "none"}, "notes_on_the_results": {"notes": ["With 2% less and more volume (steps of 0.02 in ln V), and the shape and atoms relaxed, the pressure changes by +0.56 and −0.51 GPa, which is a bulk modulus of 26.8 GPa.", "The r²SCAN gap changes by −24 meV when squeezed and by +22 meV when stretched, so dE/d ln V is 1.15 eV and dE/dP is −42.9 meV per GPa.", "The least direct gap changes by +85 meV when squeezed and by −83 meV when stretched, so its dE/d ln V is −4.18 eV and its dE/dP is 156.3 meV per GPa.", "The remaining notes are on the crystal's structure and ground state.", "Learned potentials relaxed some other structures of this formula and put them higher, and DFT didn't calculate them, so one may still be lower."]}, "run_times": {"this_property": ["r²SCAN relaxation in a fixed cell, 3 runs (3 atoms, 8×8×8 k-mesh, 1 step): 4 s each on 4 vCPUs (AMD EPYC), summing to 12 s.", "r²SCAN single point with band energies, 3 runs (3 atoms, 5×5×5 k-mesh, bands at 32 k-points): 4 s each on 4 vCPUs (AMD EPYC), summing to 12 s.", "Together these used 96 vCPU-seconds."]}}